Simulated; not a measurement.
{"property": "hyperfine couplings of a paramagnetic defect, as ESR and ENDOR would see them", "host": "wurtzite GaN", "formula": "GaN", "defect": "As on a site of N next to Li on a site of Ga", "symbol": "As_N–Li_Ga", "charge": -1, "spin_S": "1/2", "method": "Every coupling is calculated by DFT, and not measured, in the plane-wave PAW program VASP 6.6.1 (a patched build), with the tensors as in Szász, Hornos, Marsman and Gali (Phys. Rev. B 88, 075202). Each is under its method's name: the screened hybrid HSE06; DD-PBE0, an unscreened hybrid with a share of 1/ε∞ = 0.184 of exact exchange (with ε∞ from r²SCAN in our DFT code); the meta-GGA r²SCAN; or the GGA PBEsol. With less exact exchange a trapped carrier tends to spread further. The cell has 156 sites, on r²SCAN's lattice from our DFT code, with the Γ point alone, a cutoff of 435 eV and the PAW files As_GW, Ga_d_GW, Li_sv_GW and N. The starting structure and the spin came from an earlier search over sites, shapes and spins, in r²SCAN and HSE06 in our DFT code. HSE06 relaxed it at that spin, aiming at forces under 0.05 eV/Å. Each method was then made self-consistent at that one structure and spin, from HSE06's orbitals. To show the one k-point's error, which is probably smaller in the hybrids, PBEsol was also run on a 2×2×2 Monkhorst–Pack mesh. The contact term includes VASP's perturbative term for the core's polarisation at N, which VASP finds with a GGA's potential in every method. It leaves out the frozen core's polarisation at As and Ga. The calculation is scalar-relativistic, with no spin–orbit coupling, and so has no g shift and no orbital term. It has no vibrations either. Nuclear spins, moments and abundances are from EasySpin's table, after Stone (IAEA INDC(NDS)-0658 and 0650).", "lab_check": "For nuclei other than transition-metal guests' own, the method passed its check against 73 measured couplings of 45 centres: HSE06's median error in a coupling's size was 7%, with 65 within 30%. DD-PBE0's was 7%, r²SCAN's 10% and PBEsol's 19%. HSE06's median error in 16 measured quadrupole couplings' sizes was 8%, and 58 of 71 centres had the point group of their source's model. Signs weren't checked, and many of the measured values were read from abstracts or from others' tables. Another 8 measured centres have no finished calculation.", "known_error": "In tests in HSE06 on a few centres, the largest coupling of the atom with the most spin changed by up to 7% in a cell twice as large (5 centres, in SiC, AlN, Si₃N₄ and HfO₂), by up to 3% with a higher cutoff and finer grids (9 centres), and by under 1% when relaxed further (10). In the first two of those tests, weaker couplings changed by up to 11% and 6%. All of those were at the Γ point. For five more centres in smaller cells of InGaZnO₄, In₂O₃ and ZnO, three of them at a mean-value point, the higher cutoff and finer grids changed none by over 4%. In narrower gaps the spin reaches further, and the errors are larger: for Se⁺ in Si, in PBEsol, 512 sites on a mesh changed the nearest Si's coupling by about 20%, and a weaker one by over a factor of two. Each PAW file was tested on a few small radicals or free ions, against all-electron X2C in PySCF in the same functional, with the coupling's operator by our own code. Each isotope below has VASP's error in a for the worst test with s-like spin, and for the worst with pure p or d spin, whose a comes from polarisation alone, where there was such a test. Those errors are percentages of the all-electron HSE06 value, and a positive one lies on the side away from zero. With p or d spin, much of r²SCAN's and PBEsol's difference from HSE06 in a is this error in the core's treatment, so b and the atoms' spins compare the functionals more fairly. The field gradients weren't tested in that way. Quadrupole couplings of B, Zn, Ga, Ge and In may be somewhat off. Searching 61 defects again, with three times the random moves, found a lower state at 7 of their 183 stable charges (4%).", "definitions": "Couplings are for H = S·A·I, with the state's whole spin S, and include the sign of the isotope's magnetic moment. The isotropic part a is the contact term. The axial part b is half of the dipolar principal value of largest size, so an axial tensor has a + 2b along its axis and a − b across it. At g = 2, 28.0 MHz splits a line by 1 mT. Vzz is the electric field gradient's principal value of largest size, and η is |Vxx − Vyy|/|Vzz|. In the methods other than HSE06, b and Vzz are from the principal values whose axes lie nearest to HSE06's. An atom's spin is the net spin, in electrons, of all the space that is nearer to it than to any other atom, so a vacancy's is shared among its neighbours. The parts by angular momentum are those within its PAW sphere, which misses much of a diffuse orbital and can take in some of a neighbour's. Places are in Å from the defect's middle. They and the axes are in the Cartesian frame of the primitive cell below. A small v is a vacancy.", "notes": ["The quadrupole coupling of Li may be somewhat too large. "], "structure_in_HSE06": {"in_words": "One As lies 0.31 Å from a 4-fold site of N, with 3 Ga at 2.30 Å and 1 Li at 2.39 Å. One Li lies 0.74 Å from a 4-fold site of Ga, with 4 N at 1.96 to 2.45 Å, 1 As at 2.39 Å and 3 Ga at 2.64 Å. Those two atoms are 2.39 Å apart.", "atoms_as_element_x_y_z_spin": ["As 0.00 0.00 1.19 0.47", "Li 0.00 0.00 -1.19 0.04", "N 1.70 0.98 -1.14 0.09", "N -1.70 0.98 -1.14 0.09", "N 0.00 -1.96 -1.14 0.09", "Ga 0.00 -2.08 2.17 0.03", "Ga -1.80 1.03 2.17 0.03", "Ga 1.80 1.03 2.17 0.03", "N 0.00 0.00 -3.65 0.00", "Ga 0.00 -1.87 -3.04 0.00", "Ga 1.63 0.94 -3.04 0.00", "Ga -1.63 0.94 -3.05 0.00"]}, "spin_on_all_atoms_by_element": {"HSE06": {"As": 0.47, "Ga": 0.1, "Li": 0.04, "N": 0.39}, "DD-PBE0": {"As": 0.45, "Ga": 0.1, "Li": 0.04, "N": 0.41}, "r²SCAN": {"As": 0.43, "Ga": 0.09, "Li": 0.04, "N": 0.44}, "PBEsol": {"As": 0.39, "Ga": 0.11, "Li": 0.04, "N": 0.46}, "PBEsol on the mesh": {"As": 0.39, "Ga": 0.12, "Li": 0.04, "N": 0.46}}, "isotopes": {"⁷⁵As": {"I": "3/2", "γ/2π_MHz/T": 7.315, "Q_barn": 0.314, "natural_abundance_percent": 100.0, "tests_on_radicals": {"with s-like spin": {"all_electron_a_in_HSE06_MHz": 1127, "VASP's_error_percent": {"HSE06": 2, "r²SCAN": -3, "PBEsol": 3}}, "with pure p spin": {"all_electron_a_in_HSE06_MHz": -25.0, "VASP's_error_percent": {"HSE06": 43, "r²SCAN": 218, "PBEsol": -30}}, "VASP's_error_in_b_in_HSE06_percent": 1}}, "⁷Li": {"I": "3/2", "γ/2π_MHz/T": 16.548, "Q_barn": -0.04, "natural_abundance_percent": 92.41, "tests_on_radicals": {"with s-like spin": {"all_electron_a_in_HSE06_MHz": 385, "VASP's_error_percent": {"HSE06": -5, "r²SCAN": -7, "PBEsol": -4}}}}, "¹⁴N": {"I": "1", "γ/2π_MHz/T": 3.078, "Q_barn": 0.02044, "natural_abundance_percent": 99.632, "tests_on_radicals": {"with s-like spin": {"all_electron_a_in_HSE06_MHz": 127, "VASP's_error_percent": {"HSE06": 2, "r²SCAN": 13, "PBEsol": 5}}, "with pure p spin": {"all_electron_a_in_HSE06_MHz": 26.2, "VASP's_error_percent": {"HSE06": 6, "r²SCAN": 67, "PBEsol": 22}}, "VASP's_error_in_b_in_HSE06_percent": 3}}, "⁶⁹Ga": {"I": "3/2", "γ/2π_MHz/T": 10.248, "Q_barn": 0.171, "natural_abundance_percent": 60.108, "tests_on_radicals": {"with s-like spin": {"all_electron_a_in_HSE06_MHz": 1783, "VASP's_error_percent": {"HSE06": -1, "r²SCAN": -3, "PBEsol": 0}}, "with pure p spin": {"all_electron_a_in_HSE06_MHz": -310, "VASP's_error_percent": {"HSE06": 22, "r²SCAN": 31, "PBEsol": 5}}, "VASP's_error_in_b_in_HSE06_percent": -2}}}, "about_the_shells": "No symmetry was imposed on the runs. The approximate point group has those of the crystal's operations that keep the nearby atoms within 0.07 Å (0.2 Å in a flexible network, if its bonds match), and the main spins and their couplings within 15%, in HSE06 or on a mesh if one was run. Spins and tensors are averaged over it, since the supercell and its k-point often have less symmetry than the defect. Where they split like nuclei by more than that, the group found is too low. A shell is the nuclei of one element that lie about as far from the defect's middle and whose principal values match within about 5% of the largest, by symmetry or by chance. Its values are their mean, and its place, neighbours and axis are those of one of them. Only the defect's own atoms, those with the most spin and the most strongly coupled are given, and none that lies nearly as close to the defect's image in the next cell. The values are for one frozen structure, whose spin can be gathered on fewer atoms than ESR finds. A real centre that hops or tunnels between like distortions shows their average, and one on another of the host's sites may differ.", "approximate_point_group": "C3v", "shells": [{"nucleus": "⁷⁵As", "count": 1, "role": "the defect's own and the one with the most spin in HSE06", "place_Å": "0.00 0.00 1.19", "neighbours": "3 Ga at 2.30 Å and 1 Li at 2.39 Å", "spin_on_each_atom": {"HSE06": 0.472, "DD-PBE0": 0.453, "r²SCAN": 0.432, "PBEsol": 0.385, "PBEsol on the mesh": 0.387}, "spin_in_its_sphere_in_HSE06": {"s": 0.033, "p": 0.273, "d": -0.001}, "isotropic_a_MHz": {"HSE06": 644, "DD-PBE0": 610, "r²SCAN": 590, "PBEsol": 562, "PBEsol on the mesh": 565}, "axial_b_MHz": {"HSE06": 185, "DD-PBE0": 178, "r²SCAN": 171, "PBEsol": 151, "PBEsol on the mesh": 151}, "principal_values_in_HSE06_MHz": [1014, 459, 459], "axis_of_b_in_HSE06": "0.00 0.00 1.00", "quadrupole_coupling_eQVzz/h_MHz": {"HSE06": 191, "DD-PBE0": 182, "r²SCAN": 166, "PBEsol": 148, "PBEsol on the mesh": 148}, "η_in_HSE06": 0.0}, {"nucleus": "⁷Li", "count": 1, "role": "the defect's own", "place_Å": "0.00 0.00 -1.19", "from_the_nearest_atom_with_the_most_spin_Å": 2.39, "neighbours": "3 N at 1.96 Å, 1 As at 2.39 Å and 3 Ga at 2.64 Å", "spin_on_each_atom": {"HSE06": 0.042, "DD-PBE0": 0.041, "r²SCAN": 0.038, "PBEsol": 0.039, "PBEsol on the mesh": 0.039}, "spin_in_its_sphere_in_HSE06": {"s": -0.001, "p": 0.002}, "isotropic_a_MHz": {"HSE06": -4.43, "DD-PBE0": -3.15, "PBEsol": 0.89, "PBEsol on the mesh": 0.71}, "axial_b_MHz": {"HSE06": 2.12, "DD-PBE0": 1.98, "r²SCAN": 1.83, "PBEsol": 1.51, "PBEsol on the mesh": 1.51}, "principal_values_in_HSE06_MHz": [-6.55, -6.55, -0.19], "axis_of_b_in_HSE06": "0.00 0.00 1.00", "quadrupole_coupling_eQVzz/h_MHz": {"HSE06": -0.4, "DD-PBE0": -0.39, "r²SCAN": -0.38, "PBEsol": -0.35, "PBEsol on the mesh": -0.35}, "η_in_HSE06": 0.0}, {"nucleus": "¹⁴N", "count": 3, "place_Å": "-1.70 0.98 -1.14", "from_the_nearest_atom_with_the_most_spin_Å": 3.05, "neighbours": "3 Ga at 1.89 to 1.90 Å and 1 Li at 1.96 Å", "spin_on_each_atom": {"HSE06": 0.087, "DD-PBE0": 0.09, "r²SCAN": 0.098, "PBEsol": 0.099, "PBEsol on the mesh": 0.099}, "spin_in_its_sphere_in_HSE06": {"s": 0.006, "p": 0.061}, "isotropic_a_MHz": {"HSE06": 14.1, "DD-PBE0": 13.4, "r²SCAN": 16.1, "PBEsol": 11.6, "PBEsol on the mesh": 11.8}, "core's_part_of_a_in_HSE06_MHz": -4.32, "axial_b_MHz": {"HSE06": 4.45, "DD-PBE0": 4.58, "r²SCAN": 4.93, "PBEsol": 4.78, "PBEsol on the mesh": 4.72}, "principal_values_in_HSE06_MHz": [23.0, 9.65, 9.61], "axis_of_b_in_HSE06": "0.66 -0.38 0.65", "quadrupole_coupling_eQVzz/h_MHz": {"HSE06": -1.83, "DD-PBE0": -1.81, "r²SCAN": -1.79, "PBEsol": -1.7, "PBEsol on the mesh": -1.69}, "η_in_HSE06": 0.21}, {"nucleus": "⁶⁹Ga", "count": 6, "place_Å": "-1.60 2.73 -0.46", "from_the_nearest_atom_with_the_most_spin_Å": 3.57, "neighbours": "4 N at 1.89 to 1.97 Å", "spin_on_each_atom": {"HSE06": -0.002, "DD-PBE0": -0.001, "r²SCAN": -0.002, "PBEsol": -0.001, "PBEsol on the mesh": -0.001}, "spin_in_its_sphere_in_HSE06": {"s": -0.001, "p": -0.001}, "isotropic_a_MHz": {"HSE06": -13.5, "DD-PBE0": -13.4, "r²SCAN": -16.8, "PBEsol": -14.6, "PBEsol on the mesh": -14.1}, "axial_b_MHz": {"HSE06": 0.24, "DD-PBE0": 0.24, "r²SCAN": 0.31, "PBEsol": 0.31, "PBEsol on the mesh": 0.31}, "principal_values_in_HSE06_MHz": [-14.0, -13.5, -13.0], "quadrupole_coupling_eQVzz/h_MHz": {"HSE06": -20.2, "DD-PBE0": -20.0, "r²SCAN": -19.5, "PBEsol": -18.9, "PBEsol on the mesh": -18.9}, "η_in_HSE06": 0.32}, {"nucleus": "⁶⁹Ga", "count": 3, "place_Å": "1.80 1.03 2.17", "from_the_nearest_atom_with_the_most_spin_Å": 2.3, "neighbours": "3 N at 1.93 to 1.95 Å and 1 As at 2.30 Å", "spin_on_each_atom": {"HSE06": 0.026, "DD-PBE0": 0.026, "r²SCAN": 0.023, "PBEsol": 0.025, "PBEsol on the mesh": 0.025}, "spin_in_its_sphere_in_HSE06": {"p": 0.007, "d": 0.005}, "isotropic_a_MHz": {"HSE06": -5.92, "DD-PBE0": -3.65, "r²SCAN": -6.06, "PBEsol": 8.11, "PBEsol on the mesh": 7.24}, "axial_b_MHz": {"HSE06": 7.24, "DD-PBE0": 7.18, "r²SCAN": 6.68, "PBEsol": 6.56, "PBEsol on the mesh": 6.71}, "principal_values_in_HSE06_MHz": [-13.3, -13.1, 8.56], "axis_of_b_in_HSE06": "0.86 0.50 0.11", "quadrupole_coupling_eQVzz/h_MHz": {"HSE06": -8.06, "DD-PBE0": -7.77, "r²SCAN": -7.15, "PBEsol": -6.97, "PBEsol on the mesh": -7.14}, "η_in_HSE06": 0.46}, {"nucleus": "¹⁴N", "count": 3, "place_Å": "1.62 0.93 4.11", "from_the_nearest_atom_with_the_most_spin_Å": 3.46, "neighbours": "4 Ga at 1.94 to 1.96 Å", "spin_on_each_atom": {"HSE06": 0.033, "DD-PBE0": 0.034, "r²SCAN": 0.035, "PBEsol": 0.034, "PBEsol on the mesh": 0.033}, "spin_in_its_sphere_in_HSE06": {"s": 0.002, "p": 0.023}, "isotropic_a_MHz": {"HSE06": 6.01, "DD-PBE0": 5.8, "r²SCAN": 6.58, "PBEsol": 5.33, "PBEsol on the mesh": 6.05}, "core's_part_of_a_in_HSE06_MHz": -1.67, "axial_b_MHz": {"HSE06": 1.77, "DD-PBE0": 1.77, "r²SCAN": 1.86, "PBEsol": 1.71, "PBEsol on the mesh": 1.63}, "principal_values_in_HSE06_MHz": [9.54, 4.27, 4.22], "axis_of_b_in_HSE06": "0.41 0.24 0.88", "quadrupole_coupling_eQVzz/h_MHz": {"HSE06": 0.29, "DD-PBE0": 0.29, "r²SCAN": 0.3, "PBEsol": 0.29, "PBEsol on the mesh": 0.29}, "η_in_HSE06": 0.04}, {"nucleus": "⁶⁹Ga", "count": 3, "place_Å": "-1.63 0.94 -3.05", "from_the_nearest_atom_with_the_most_spin_Å": 4.64, "neighbours": "4 N at 1.90 to 1.97 Å and 1 Li at 2.64 Å", "spin_on_each_atom": {"HSE06": 0.005, "DD-PBE0": 0.005, "r²SCAN": 0.005, "PBEsol": 0.007, "PBEsol on the mesh": 0.007}, "spin_in_its_sphere_in_HSE06": {"p": 0.003, "d": 0.002}, "isotropic_a_MHz": {"PBEsol": 4.83, "PBEsol on the mesh": 8.29}, "axial_b_MHz": {"HSE06": 3.1, "DD-PBE0": 3.3, "r²SCAN": 3.6, "PBEsol": 3.93, "PBEsol on the mesh": 3.72}, "principal_values_in_HSE06_MHz": [6.55, -2.86, -2.64], "axis_of_b_in_HSE06": "-0.32 0.19 0.93", "quadrupole_coupling_eQVzz/h_MHz": {"HSE06": -11.0, "DD-PBE0": -10.7, "r²SCAN": -10.2, "PBEsol": -9.82, "PBEsol on the mesh": -9.71}, "η_in_HSE06": 0.35}, {"nucleus": "⁶⁹Ga", "count": 1, "place_Å": "-0.01 -0.01 4.68", "from_the_nearest_atom_with_the_most_spin_Å": 3.49, "neighbours": "4 N at 1.96 to 1.97 Å", "spin_on_each_atom": {"HSE06": 0.004, "DD-PBE0": 0.004, "r²SCAN": 0.002, "PBEsol": 0.005, "PBEsol on the mesh": 0.005}, "spin_in_its_sphere_in_HSE06": {"p": -0.002}, "isotropic_a_MHz": {"PBEsol": 0.31, "PBEsol on the mesh": -3.85}, "axial_b_MHz": {"HSE06": 0.3, "DD-PBE0": 0.31, "r²SCAN": 0.21, "PBEsol": 0.41, "PBEsol on the mesh": 0.46}, "principal_values_in_HSE06_MHz": [-3.15, -3.15, -2.25], "axis_of_b_in_HSE06": "0.00 0.00 1.00", "quadrupole_coupling_eQVzz/h_MHz": {"HSE06": 5.54, "DD-PBE0": 5.49, "r²SCAN": 5.54, "PBEsol": 5.29, "PBEsol on the mesh": 5.37}, "η_in_HSE06": 0.0}], "agreement_between_methods": {"about": "Each is against HSE06. The overlap is 1 − Σ|s − s′|/Σ(|s| + |s′|) over all atoms, and is 1 where their spins are the same. The counts and the mean are over the shells above that have a principal value of 5 MHz or more in HSE06, and the mean is of the changes' sizes, in the principal value whose axis lies nearest to that of HSE06's largest.", "DD-PBE0": {"overlap_of_the_atoms'_spins": 0.98, "shells_with_the_same_sign_of_a": "7 of 7", "same_strongest_shell": true, "mean_change_in_the_largest_principal_value_percent": 9}, "r²SCAN": {"overlap_of_the_atoms'_spins": 0.95, "shells_with_the_same_sign_of_a": "5 of 6", "same_strongest_shell": true, "mean_change_in_the_largest_principal_value_percent": 10}, "PBEsol": {"overlap_of_the_atoms'_spins": 0.91, "shells_with_the_same_sign_of_a": "5 of 7", "same_strongest_shell": true, "mean_change_in_the_largest_principal_value_percent": 47}}, "host_crystal": {"space_group": "P6_3mc", "primitive_cell_Å": ["3.1839 0.0000 0.0000", "-1.5920 2.7574 0.0000", "0.0000 0.0000 5.1846"], "supercell_matrix": [[3, -1, 1], [-2, -3, 2], [1, -2, -2]], "nearest_image_Å": 12.6}, "run_times": ["a rough start in PBEsol or PBEsol+U, an HSE06 relaxation, and the couplings in HSE06 and then in the three other methods, and in PBEsol on a mesh, in VASP (156 atoms): 4,679 s on 32 vCPUs (Intel Xeon)."]}